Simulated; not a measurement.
{"material": "amorphous Si₆₃B₂₂Zn₁₅ oxide", "nominal_atomic_percent": {"B": 8.03, "O": 63.5, "Si": 22.99, "Zn": 5.47}, "how_its_cells_were_made": "The learned potential PET-MAD-S 1.6 cooled 6 melts of about 100 atoms (starting temperature 4100 to 4500 K) at 110 to 120 K/ps, with its pressure corrected to DFT's, to 45% of their starting temperature, and then to 300 K in a few ps. VASP, in r²SCAN+rVV10 without spin, then relaxed each glass's atoms and volume at 0 K. Springs kept the hot anions from pairing. So fast a quench leaves more disorder than a real glass has, and the composition may really crystallise or unmix.", "cell": "Number 4 of 6. One cell's values scatter about the glass's.", "atoms_in_the_cell": {"B": 8, "O": 64, "Si": 23, "Zn": 6}, "structure": {"method": "A learned potential's quench, last relaxed in r²SCAN+rVV10 by our DFT code.", "cubic_cell_side_angstrom": 11.024, "positions_angstrom": {"B": [[1.25, 3.51, 4.17], [3.19, 6.59, 1.07], [1.96, 6.76, 7.91], [4.24, 10.79, 6.43], [2.05, 10.3, 1.83], [4.87, 6.73, 2.92], [8.59, 6.27, 8.99], [8.47, 0.1, 7.58]], "O": [[8.77, 3.93, 10.95], [10.86, 4.9, 1.19], [8.96, 1.05, 6.48], [10.92, 3.89, 4.06], [0.12, 6.84, 10.26], [8.45, 3.06, 4.64], [6.61, 7.97, 6.13], [5.71, 1.38, 3.55], [10.53, 10.04, 5.47], [9.92, 9.3, 10.26], [1.63, 4.72, 10.31], [0.93, 6.06, 7.37], [10.98, 7.7, 3.55], [2.32, 0.08, 0.74], [10.37, 1.3, 4.22], [4.4, 5.51, 3.59], [3.4, 10.27, 7.33], [7.8, 5.17, 8.84], [2.81, 2.61, 7.28], [6.25, 4.6, 10.99], [7.06, 10.37, 1.96], [8.55, 6.96, 10.18], [2.76, 10.38, 2.97], [5.85, 10.68, 10.58], [7.11, 2.74, 9.31], [8.42, 0.37, 10.99], [5.25, 7.71, 3.89], [6.11, 9.02, 8.44], [10.09, 6.41, 5.58], [6.17, 6.27, 2.17], [9.93, 7.71, 1.27], [8.7, 5.25, 2.41], [8.14, 0.01, 4.32], [0.99, 9.41, 1.7], [6.35, 1.72, 1.05], [3.88, 9.06, 9.66], [7.25, 5.99, 4.45], [1.62, 10.21, 9.28], [2.11, 4.23, 3.43], [4.87, 1.58, 8.43], [6.71, 2.64, 6.71], [3.81, 5.95, 11.01], [3.94, 7.24, 1.97], [8.17, 9.84, 6.92], [2.44, 1.62, 9.7], [1.83, 6.53, 1.19], [4.04, 3.3, 4.95], [3.0, 6.11, 8.51], [9.5, 0.12, 8.54], [6.06, 8.17, 10.95], [7.78, 8.49, 3.8], [1.61, 2.48, 4.99], [7.19, 0.49, 8.11], [3.9, 3.79, 9.39], [4.25, 3.12, 2.3], [2.03, 8.12, 7.81], [9.63, 9.87, 2.6], [3.73, 0.78, 5.56], [9.47, 6.66, 8.04], [5.53, 10.39, 6.19], [9.54, 2.79, 2.18], [10.09, 4.19, 7.12], [0.0, 0.69, 10.6], [6.69, 3.72, 2.85]], "Si": [[8.1, 9.91, 3.11], [1.58, 0.4, 10.35], [9.87, 7.78, 10.69], [6.63, 9.36, 6.98], [9.58, 0.24, 5.19], [0.81, 5.75, 0.22], [3.1, 5.12, 9.77], [9.43, 4.17, 1.34], [3.75, 4.09, 3.54], [3.05, 2.29, 5.74], [6.94, 0.25, 0.6], [5.5, 9.21, 9.93], [7.41, 4.13, 10.05], [3.49, 2.36, 8.74], [9.75, 2.71, 3.79], [10.39, 5.74, 7.03], [6.44, 1.89, 8.13], [9.69, 10.91, 10.09], [5.76, 2.5, 2.34], [2.77, 9.37, 8.53], [6.68, 7.54, 4.58], [10.72, 8.69, 2.31], [7.14, 5.27, 2.99]], "Zn": [[6.96, 1.7, 5.01], [8.63, 3.18, 6.65], [4.19, 0.29, 3.49], [5.94, 6.4, 0.18], [10.36, 8.26, 5.38], [10.31, 5.9, 3.7]]}}, "density": {"method": "The volume that VASP's r²SCAN+rVV10 gave after the learned potential's quench.", "known_error": "It was 4% from the measured density (root mean square) in 45 oxide glasses and dense films.", "g_per_cm3": 2.66}, "thermal_conductivity": {"method": "Calculated by the harmonic theory of Allen and Feldman, in r²SCAN+rVV10 without spin, by our plane-wave PAW DFT code. That relaxed the cell's atoms again at its volume, to 0.003 eV/Å, and found its force constants by perturbation theory, at 500 eV and Γ. They were interpolated to 4×4×4 wavevectors, with the long-ranged forces of the Born charges. A mode's diffusivity sums its couplings to the others by the heat flux, and we gave that sum's delta function a Gaussian's standard deviation of 1.5 meV, which is four spacings of the lower half of the modes. The modes have Bose–Einstein statistics, and the structure is frozen at every temperature. Anharmonicity, the long free paths of sound waves, any electrons' heat and a film's interfaces are left out.", "known_error": "It usually reads low, and it failed its check on films. For about 55 bulk oxide glasses at room temperature, it gave a median 0.8 of the measured value, and 0.65 to 1.1 for eight in ten. About a quarter of those were measured as diffusivities, which we multiplied by our own heat capacities. For 19 oxide and nitride films the median was 0.8 too, but that range was 0.5 to 1.6, and it predicted the changes between one laboratory's films no better than assuming none. In–Zn and In–Ga–Zn oxides read 0.45 to 0.75, and no oxide of Hf or Zr could be checked. Other temperatures are nearly unchecked, and the cold values can be much lower still, as Si₃N₄'s was at 100 K.", "at_300_k_w_per_m_k": 0.79, "along_x_y_and_z_at_300_k_w_per_m_k": [0.801, 0.785, 0.785], "by_temperature_w_per_m_k": {"100 K": 0.401, "150 K": 0.549, "200 K": 0.654, "250 K": 0.732, "300 K": 0.79, "400 K": 0.872, "500 K": 0.924, "600 K": 0.958}}, "dielectric_response": {"method": "Perturbation theory in r²SCAN+rVV10 by our DFT code, on a shifted 2×2×2 mesh, with the ions' part from the harmonic modes at Γ. One soft mode can dominate that part in a cell.", "known_error": "These weren't themselves checked against measurements. In 356 oxide cells both constants were a median 2% above those of a method in VASP, whose static constant erred by about 25% against measured oxides. That one was 1.6 to 1.8 times too high for five of nine films with much La or Zr, and only 0.4 to 0.6 of the four highest measured constants, those of Nb₂O₅, SrTa₂O₆, LaLuO₃ and a bismuth borate.", "electronic_dielectric_constant": 2.38, "static_dielectric_constant": 4.97, "mean_born_charges_e": {"B": 2.32, "O": -1.64, "Si": 3.25, "Zn": 1.98}}, "run_times": ["r²SCAN+rVV10 relaxation, perturbation theory with a field and Allen–Feldman sums in our DFT code (101 atoms): 476 s on 16 vCPUs (AMD EPYC)."]}